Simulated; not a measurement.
{"formula": "RbLiTeO3·2H2O", "space_group": "P1", "property": "relaxed structure and formation energy", "method": {"name": "r²SCAN", "program": "dft", "known_error": "On oxides and halides in our tests, it missed measured formation enthalpies by 0.07 eV per atom and volumes by 1% on average. Its competing phases and elements may have used any of our builds. Put on one zero, their energies agreed within 0.13 meV per atom in nine of ten, but about one magnetic run in fifty ended in another state."}, "notes": ["A learned potential took the relaxation's first steps, and DFT finished it. No distortion of lower symmetry was looked for, except any that an order of spins or orbitals brings, so the crystal may be unstable against one.", "The values with spin–orbit coupling rest on a further run, with no atom moved. All the others leave it out.", "The hull is built from a list of measured and predicted phases of these elements, in the same method. Most of those were relaxed by a learned potential and then loosely by DFT, which in a few left the potential's cell as it was.", "The formation energy leaves out zero-point energy, which matters with so much hydrogen.", "A label such as H1 counts that element's sites, in the structure's order.", "Our list of phases has no other structure of this formula, so none was compared.", "The gap in r²SCAN is typically 20 to 30% too narrow, by our tests."], "structure": {"cell": {"a": 4.532, "b": 6.042, "c": 6.436, "alpha": 70.32, "beta": 75.23, "gamma": 89.33}, "sites": [["Rb", "1a", 0, 0, 0], ["Li", "1a", 0.312, 0.1959, 0.4127], ["H", "1a", 0.3722, 0.4407, 0.0209], ["H", "1a", 0.7244, 0.4408, 0.0173], ["H", "1a", 0.727, 0.237, 0.5967], ["H", "1a", 0.7519, -0.0027, 0.5705], ["Te", "1a", 0.2676, 0.6337, 0.5818], ["O", "1a", 0.053, 0.4012, 0.5375], ["O", "1a", 0.08, 0.9049, 0.4554], ["O", "1a", 0.0931, 0.5691, 0.8944], ["O", "1a", 0.5242, 0.3474, 0.0928], ["O", "1a", 0.5922, 0.0979, 0.6191]], "relaxed_in": "r²SCAN", "before_relaxation": {"source": "a calculated one from the Alexandria database", "space_group": "P1", "cell": {"a": 4.564, "b": 6.149, "c": 6.603, "alpha": 69.8, "beta": 75.43, "gamma": 89.14}, "sites": [["Rb", "1a", 0, 0, 0], ["Li", "1a", 0.3053, 0.2032, 0.4114], ["H", "1a", 0.3584, 0.447, 0.0178], ["H", "1a", 0.713, 0.4467, 0.0157], ["H", "1a", 0.7228, 0.2422, 0.5948], ["H", "1a", 0.7473, 0.0037, 0.5665], ["Te", "1a", 0.2509, 0.6381, 0.5841], ["O", "1a", 0.0395, 0.4065, 0.5385], ["O", "1a", 0.0661, 0.9103, 0.4531], ["O", "1a", 0.0771, 0.573, 0.8935], ["O", "1a", 0.5105, 0.3556, 0.0926], ["O", "1a", 0.5873, 0.1039, 0.6158]]}}, "values": {"formation_energy_eV_per_atom": -1.366, "energy_above_hull_meV_per_atom": 6, "cohesive_energy_eV_per_atom": 3.71, "band_gap_eV": 4.36, "gap_is_direct": false, "least_direct_gap_eV": 4.73, "density_g_per_cm3": 3.16, "volume_Å3_per_atom": 13.32, "magnetic_order": "none", "formation_energy_with_spin_orbit_eV_per_atom": -1.362, "band_gap_with_spin_orbit_eV": 4.34, "least_direct_gap_with_spin_orbit_eV": 4.71, "dimensions_of_bonding": 3, "is_polar": true, "nearest_neighbours_Å": {"H–O": 0.99, "Te–O": 1.86, "Li–O": 1.93, "Rb–O": 2.9}, "neighbours": {"Rb": "8 O at 2.90 to 3.48 Å [1 more O at 3.67 Å]", "Li": "4 O (2 at 1.93, 1 at 1.96 and 1 at 2.01 Å) [LiO₄ tetrahedron, angles 103 to 114°]", "H1, H2, H3 and H4": "1 O at 0.99 to 1.00 Å, facing 1 O at 1.66 to 1.72 Å (O–H···O 158 to 173°)", "Te": "3 O (1 at 1.86 and 2 at 1.87 Å) [TeO₃ trigonal pyramid]", "O1 and O2": "1 H at 1.66 to 1.67 Å (bonded to another atom), 1 Te at 1.86 to 1.87 Å, 1 Li at 1.93 to 1.96 Å and 1 Rb at 2.91 to 3.10 Å", "O3": "2 H at 1.71 and 1.72 Å (bonded to other atoms), 1 Te at 1.87 Å and 2 Rb at 2.90 and 3.28 Å", "O4": "2 H at 0.99 Å (107° apart), 1 Li at 1.93 Å and 2 Rb at 3.08 and 3.48 Å", "O5": "2 H at 0.99 and 1.00 Å (99° apart), 1 Li at 2.01 Å and 2 Rb at 3.04 and 3.33 Å"}, "shortest_distances_of_other_pairs_Å": {"Rb–Li": 3.46, "Rb–Te": 3.86}, "lowest_mixture_of_other_formulas": [{"formula": "RbOH·2H2O", "space_group": "P4mm", "share_of_atoms": 0.375, "formation_energy_eV_per_atom": -1.221, "structure_is_from": "our own calculations"}, {"formula": "Li2TeO3", "space_group": "C2/c", "share_of_atoms": 0.25, "formation_energy_eV_per_atom": -1.774, "structure_is_from": "the Materials Project"}, {"formula": "H2O", "space_group": "Cmc2_1", "share_of_atoms": 0.188, "formation_energy_eV_per_atom": -1.045, "structure_is_from": "the Materials Project"}, {"formula": "Rb2Te2O5", "space_group": "P2_1/c", "share_of_atoms": 0.188, "formation_energy_eV_per_atom": -1.466, "structure_is_by_analogy": true}], "energy_above_that_mixture_meV_per_atom": 6}, "notes_on_the_results": {"notes": ["Through its 4 O, Li shares corners with 2 Te. Through its 3 O, Te shares corners with 2 Li. That count leaves out Rb.", "The formation energy is relative to bcc Rb, bcc Li, H₂ molecules, trigonal Te and O₂ molecules.", "No moments survive from a start with parallel spins.", "The band gap is indirect, from the zone-boundary point k = (0.5, 0, 0.5) to the zone-boundary point k = (0, 0.5, 0). The least direct gap lies at a point near k = (−0.44, 0.02, 0.23). Here k is in the reciprocal axes of the conventional cell."]}, "run_times": {"relaxation_and_ground_state": ["The learned potential PET-MAD, first guess at the structure, which DFT may not use (12 atoms): 11 s on 4 vCPUs (AMD EPYC).", "r²SCAN single point, 2 runs (12 atoms): 12 s (45 k-points) and 14 s (60 k-points, spin-polarised) on 4 vCPUs (Intel Xeon).", "r²SCAN single point (12 atoms, 240 k-points): 15 s on 16 vCPUs (Intel Xeon).", "r²SCAN relaxation (12 atoms, 60 k-points, 8 steps): 19 s on 16 vCPUs (Intel Xeon).", "r²SCAN single point with band energies (12 atoms, 60 k-points, bands at 215 k-points): 11 s on 16 vCPUs (Intel Xeon).", "r²SCAN single point with band energies (12 atoms, 60 k-points, bands at 52 k-points): 20 s on 4 vCPUs (Intel Xeon).", "r²SCAN+SOC single point with band energies (12 atoms, 45 k-points, bands at 13 k-points): 9 s on 16 vCPUs (Intel Xeon).", "Together these used 18 vCPU-minutes."]}}